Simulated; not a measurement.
{"formula": "CaCrIrO6", "space_group": "P-31c", "property": "orbital make-up of the electronic states", "method": {"name": "r²SCAN, with Löwdin's projections of the states", "program": "our DFT code", "known_error": "In our tests on 61 crystals, our DFT code and VASP agreed within 0.05 eV on a centre and 1 point on a share nine times in ten, but another choice of orbitals often changes a share by 10 to 60% of itself, and typically moves a centre by 0.1 eV, or by 0.3 for an early metal's d and 0.7 for a metal's p."}, "notes": ["Our DFT code projects the states on free atoms' orbitals, made orthogonal by Löwdin's method, and our own script averages over energy, so counts and shares are approximate.", "A shell's centre is the mean energy of the middle 80% of its filled states, over all its element's atoms, and its marks are the means around their 10% and 90% points. Its count includes its share of the bonds, so a formally empty shell has one too.", "What a shell has below the lowest energy that is counted, as in the 2s bands of N, O and F, is left out, so its count can be short.", "Energies are from the valence-band top, and states are counted down to −12 eV. A shell may have gaps between its marks, so its centre is a mean and needn't be a level. Weight in a distant band can pull a mark far out, and the centre too.", "The shares of the highest filled and the lowest empty state are means over any states that are degenerate with them. Those within 0.3 eV can differ, since a flatter band nearby can outweigh that state.", "The rest of the states lies in shells that aren't named, such as most elements' outer s, or in no orbital, as between the atoms. Most metals' empty p shells aren't projected on, so their neighbours' counts and shares take in part of that weight.", "The empty d shell of Ca is projected on for the shares, and not for the counts.", "The d shell of Ca is wide enough to take in part of the neighbours' states, so its weight in the filled states can be too high.", "These states are calculated without spin–orbit coupling, which would split Ir 5d.", "The remaining notes are on the crystal's structure and ground state.", "The magnetic orders were compared without spin–orbit coupling, which is strong on Ir, and can change which is lowest.", "r²SCAN can choose the wrong magnetic order, or give one to a crystal that really has none."], "caution": "The crystal's structure or ground state is in some doubt; see the notes after the results.", "structure": {"cell": {"a": 5.068, "c": 9.948}, "sites": [["Ca", "2b", 0, 0, 0], ["Cr", "2c", "1/3", "2/3", 0.25], ["Ir", "2d", "2/3", "1/3", 0.25], ["O", "12i", -0.0054, 0.3683, 0.6457]], "relaxed_in": "r²SCAN", "starting_structure": "a calculated one from the Alexandria database"}, "values": {"filled_shells": {"Cr 3d": {"electrons_per_atom": 3.9, "centre_eV": -3.26, "lower_mark_eV": -6.4, "upper_mark_eV": -0.3}, "Ir 5d": {"electrons_per_atom": 6.1, "centre_eV": -4.95, "lower_mark_eV": -7.0, "upper_mark_eV": -0.6}, "O 2p": {"electrons_per_atom": 4.9, "centre_eV": -3.67, "lower_mark_eV": -6.5, "upper_mark_eV": -1.4}}, "shares_within_0.3_eV_of_the_valence_band_top_percent": {"O 2p": 41, "Cr 3d": 34, "Ir 5d": 20, "Ca 3d": 1, "the rest": 3}, "shares_within_0.3_eV_of_the_conduction_band_bottom_percent": {"O 2p": 44, "Cr 3d": 41, "Ir 5d": 12, "Ca 3d": 1, "the rest": 3}, "shares_of_the_highest_filled_state_percent": {"O 2p": 46, "Cr 3d": 32, "Ir 5d": 18, "Ca 3d": 1, "the rest": 3}, "shares_of_the_lowest_empty_state_percent": {"Cr 3d": 41, "O 2p": 40, "Ir 5d": 15, "the rest": 3}}, "ground_state": {"method": "r²SCAN", "program": "our DFT code", "energy_above_hull_meV_per_atom": 183, "magnetic_order": "antiferromagnetic"}, "notes_on_the_results": {"notes": ["The remaining notes are on the crystal's structure and ground state.", "In its magnetic order, a distortion strains the crystal by up to 1.1% and shifts atoms by up to 0.04 Å, which is averaged out in the structure that is given.", "The ground state's band edges weren't searched for again with spin–orbit coupling, so its gap with that may be too wide.", "Without a U, the gap in r²SCAN of a compound with moments on an open d shell can be several times too narrow."]}, "run_times": {"this_property": ["Our DFT code, r²SCAN single point with density of states, 2 runs (36 atoms, 72 k-points, 462-point k-mesh for the density of states, spin-polarised): 94 s to 1.9 min each on 16 vCPUs (AMD EPYC).", "Of these, the runs added for the analysis of the shells (methods run: r²SCAN) used 30 vCPU-minutes.", "Of these, the runs added for the analysis of the band edges (methods run: r²SCAN) used 25 vCPU-minutes.", "A calculation may also rest on runs that weren't added for it."]}}